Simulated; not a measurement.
{"material": "Hf0.5Zr0.5O2 with Ga on 12.5% of the cation sites and compensating vacancies on 3.12% of the O sites, stress-free", "wanted": "its permittivity, stiffness and piezoelectric constants", "series": ["Hf0.5Zr0.5O2 with 4 X on cation sites and 2 anion vacancies, in a cell of 32 formula units, stress-free: the element X changes", "Hf0.5Zr0.5O2 with 2n Ga on cation sites and n anion vacancies, in a cell of 32 formula units, stress-free: the number n changes", "Fluorite oxides with 4 Ga on cation sites and 2 anion vacancies, in a cell of 32 formula units, stress-free: the host changes"], "method": "Plane-wave PAW DFT in our DFT code, at 0 K, in a neutral periodic cell of 32 formula units, Hf14Zr14Ga4O62, with a smooth cutoff centred at 570 eV (510 in HSE06). Structures were searched with the learned potential PET-MAD, and relaxed on the forces of r²SCAN+rVV10. The cations are in one fixed quasi-random arrangement. Vacancies and guest anions are on the lowest sites that a search of each stress-free phase found. The search for the tetragonal phase leans against forms in which Hf and Zr lose their eighth bond, so such a form can lie lower. The cell's edges are relaxed and its angles held, but for the monoclinic one. Values in r²SCAN, PBEsol, LDA and HSE06 are each relaxed again in that functional, on its own lattice. Gaps are between the last filled and the first empty level on four k-points that include Γ, after a search for lower electronic states. Optical permittivities and Born charges are by perturbation theory, on k-points that our DFT code refines. The ions' harmonic response, the stiffness and the Berry phases are by finite differences on the k-point (¼, ¼, ¼), and in HSE06 on those four points.", "definitions": "Permittivities are relative and at fixed strain, stiffnesses are at fixed field, and piezoelectric constants are the proper ones. All are those of one domain, with no part from moving walls, hopping defects or a change of phase. Axes 1, 2 and 3 are x, y and z, which lie along or near each cell's a, b and c. In the polar phase a is the long axis, and c points along the polarisation as counted from the fluorite structure. The tetragonal phase has a cell like the fluorite's, and its fourfold axis is that of its largest shift, which is usually a. d33f is along c, with the plane across it clamped. A mean is a third of the trace. The effective polar frequency is that at which one vibration with all the Born charges' strength would give the ions' part of the permittivity. The shifts are means along axis 3, for a field or a strain along it, and linearity is tested only there. Coordinations are Hoppe's effective ones.", "known_errors": ["Mean errors of r²SCAN+rVV10 against measurements at room temperature, with marks that were set beforehand: monoclinic and polar fluorites' static permittivity, 17% on 4 values (mark 25%); bulk yttria-stabilised zirconia's static permittivity, 21% on 4 values (mark 20%) and 44% on 1 change with doping, which misses; doped tetragonal and cubic films' static permittivity, 41% on 6 values (mark 25%), which misses; yttria-stabilised zirconia's optical permittivity, 9% on 1 value (mark 10%).", "For HfO2 and its alloys alone, the sizes were off by these amounts: static permittivity −31 to +145% (8 values).", "For ZrO2 and its alloys alone, the sizes were off by these amounts: static permittivity −11 to +27% (6 values); optical permittivity +9% (1 value).", "Laboratories differ by up to about half on these permittivities. Stiffnesses, piezoelectric constants, strained films and uncompensated vacancies weren't checked against measurements.", "Against denser k-meshes, in one or two doped cells, the semilocal permittivities, stiffnesses and e33 moved by 0.2% at most, and the shears' e by under 2%, but the one k-point splits tetragonal HfO2's two equal principal values by up to 6%.", "In 16 polar cells VASP, along our DFT code's patterns of shifts, differed on average by 2.9% in the ions' part of ε33, 3.7% in e33 and 0.6% in C33.", "In 3 doped hafnias, the standard deviation between two or three quasi-random arrangements was 0 to 2% in the monoclinic phase's mean static permittivity, 1 to 5% in the polar one's, 18 to 39% in the tetragonal one's and 7 to 43% in e33.", "In 5 doped zirconias, the standard deviation between two or three quasi-random arrangements was 0 to 1% in the monoclinic phase's mean static permittivity, 1 to 10% in the polar one's, 2 to 7% in the tetragonal one's and 3 to 32% in e33."], "doubts": ["Some of these results are doubtful; see the notes after them."], "phases": {"polar orthorhombic (Pca2₁)": {"mean_static_permittivity": {"r²SCAN+rVV10": 24.0, "r²SCAN": 24.6, "PBEsol": 25.6, "LDA": 25.2, "HSE06": 24.1}, "static_permittivity_11_22_33": {"r²SCAN+rVV10": [19.8, 24.4, 27.9], "r²SCAN": [20.1, 25.4, 28.3], "PBEsol": [21.0, 26.2, 29.7], "LDA": [20.2, 25.1, 30.3], "HSE06": [19.5, 24.8, 28.0]}, "mean_optical_permittivity": {"r²SCAN+rVV10": 4.73, "r²SCAN": 4.7, "PBEsol": 5.15, "LDA": 5.16, "HSE06": 4.4}, "e33_C_per_m2": {"r²SCAN+rVV10": -1.4, "r²SCAN": -1.33, "PBEsol": -1.4, "LDA": -1.62, "HSE06": -1.33}, "e31_C_per_m2": {"r²SCAN+rVV10": -1.51, "r²SCAN": -1.67, "PBEsol": -1.43, "LDA": -1.12, "HSE06": -1.7}, "e32_C_per_m2": {"r²SCAN+rVV10": -1.61, "r²SCAN": -1.55, "PBEsol": -1.62, "LDA": -1.81, "HSE06": -1.52}, "e15_C_per_m2": {"r²SCAN+rVV10": -0.15, "r²SCAN": -0.18, "PBEsol": -0.12, "LDA": -0.07, "HSE06": -0.18}, "e24_C_per_m2": {"r²SCAN+rVV10": 0.61, "r²SCAN": 0.56, "PBEsol": 0.63, "LDA": 0.77, "HSE06": 0.47}, "d33_pm_per_V": {"r²SCAN+rVV10": -2.0, "r²SCAN": -1.8, "PBEsol": -2.1, "LDA": -2.7, "HSE06": -1.9}, "d31_pm_per_V": {"r²SCAN+rVV10": -2.9, "r²SCAN": -4.0, "PBEsol": -2.6, "LDA": -0.5, "HSE06": -4.4}, "d32_pm_per_V": {"r²SCAN+rVV10": -2.7, "r²SCAN": -2.4, "PBEsol": -3.0, "LDA": -3.9, "HSE06": -2.1}, "d15_pm_per_V": {"r²SCAN+rVV10": -2.5, "r²SCAN": -3.3, "PBEsol": -2.0, "LDA": -1.0, "HSE06": -3.6}, "d24_pm_per_V": {"r²SCAN+rVV10": 8.6, "r²SCAN": 8.1, "PBEsol": 9.5, "LDA": 11.6, "HSE06": 6.6}, "d33f_pm_per_V": {"r²SCAN+rVV10": -3.7, "r²SCAN": -3.6, "PBEsol": -3.86, "LDA": -4.24, "HSE06": -3.57}, "C11_C22_C33_GPa": {"r²SCAN+rVV10": [317, 364, 369], "r²SCAN": [297, 361, 365], "PBEsol": [305, 347, 353], "LDA": [337, 366, 370], "HSE06": [288, 369, 370]}, "C23_C13_C12_GPa": {"r²SCAN+rVV10": [126, 95, 123], "r²SCAN": [124, 86, 115], "PBEsol": [121, 94, 120], "LDA": [128, 108, 136], "HSE06": [124, 81, 112]}, "C44_C55_C66_GPa": {"r²SCAN+rVV10": [72, 57, 84], "r²SCAN": [70, 51, 80], "PBEsol": [67, 52, 80], "LDA": [70, 59, 85], "HSE06": [71, 48, 79]}, "Hill_bulk_and_shear_moduli_GPa": {"r²SCAN+rVV10": [192, 86], "r²SCAN": [184, 82], "PBEsol": [185, 80], "LDA": [201, 85], "HSE06": [181, 82]}, "gap_eV": {"r²SCAN+rVV10": 4.28, "r²SCAN": 4.32, "PBEsol": 3.76, "LDA": 3.78, "HSE06": 5.46}, "lattice_constants_A": {"r²SCAN+rVV10": [5.251, 5.015, 5.06], "r²SCAN": [5.272, 5.027, 5.075], "PBEsol": [5.244, 5.013, 5.056], "LDA": [5.192, 4.975, 5.014], "HSE06": [5.265, 5.023, 5.07]}, "what_explains_them_in_r²SCAN+rVV10": {"volume_per_cation_site_A3": 33.32, "density_g_per_cm3": 7.861, "by_element": {"Ga": {"coordination": 5.1, "bond_A": 1.96, "bader_charge_e": 2.0, "mean_born_charge_e": 3.44, "shift_against_O_pm_per_MV_per_cm": 0.91, "shift_against_O_pm_per_percent_of_strain": -0.79}, "Hf": {"coordination": 6.4, "bond_A": 2.116, "bader_charge_e": 2.72, "mean_born_charge_e": 5.16, "shift_against_O_pm_per_MV_per_cm": 1.0, "shift_against_O_pm_per_percent_of_strain": -0.72}, "Zr": {"coordination": 6.4, "bond_A": 2.129, "bader_charge_e": 2.68, "mean_born_charge_e": 5.25, "shift_against_O_pm_per_MV_per_cm": 1.06, "shift_against_O_pm_per_percent_of_strain": -1.24}, "O": {"coordination": 3.2, "bond_A": 2.102, "bader_charge_e": -1.35, "mean_born_charge_e": -2.57}}, "largest_shear_stress_that_the_held_shape_leaves_GPa": 1.7, "anions'_mean_polar_shift_A": 0.197, "vacancies'_and_guest_anions'_sites": [{"what": "anion vacancy", "bonded_sites": ["Ga", "Hf", "Zr"], "nearest_dopant_A": 2.1, "nearest_vacancy_A": 2.8}, {"what": "anion vacancy", "bonded_sites": ["Ga", "Zr", "Zr"], "nearest_dopant_A": 2.2, "nearest_vacancy_A": 2.8}], "effective_polar_frequency_per_cm": 289, "ions'_part_of_the_permittivity_33": {"linear": 23.1, "between fields of ±1 MV/cm": 23.2}, "with_the_ions_clamped": {"e33_C_per_m2": 0.44, "C33_GPa": 437}, "ions'_part_of_e33_C_per_m2": {"linear": -1.84, "between strains of ±0.5%": -1.84}}}, "tetragonal (P4₂/nmc)": {"mean_static_permittivity": {"r²SCAN+rVV10": 29.8, "r²SCAN": 27.9, "PBEsol": 30.4, "LDA": 27.7, "HSE06": 26.5}, "static_permittivity's_principal_values": {"r²SCAN+rVV10": [23.7, 28.5, 37.2], "r²SCAN": [23.3, 29.6, 30.6], "PBEsol": [24.9, 30.6, 35.5], "LDA": [23.2, 28.7, 31.2], "HSE06": [22.0, 27.4, 30.1]}, "mean_optical_permittivity": {"r²SCAN+rVV10": 4.79, "r²SCAN": 4.76, "PBEsol": 5.21, "LDA": 5.21, "HSE06": 4.45}, "Hill_bulk_and_shear_moduli_GPa": {"r²SCAN+rVV10": [214, 84]}, "gap_eV": {"r²SCAN+rVV10": 4.24, "r²SCAN": 4.25, "PBEsol": 3.68, "LDA": 3.69, "HSE06": 5.42}, "lattice_constants_A": {"r²SCAN+rVV10": [5.141, 5.045, 5.071], "r²SCAN": [5.162, 5.056, 5.083], "PBEsol": [5.135, 5.041, 5.068], "LDA": [5.087, 5.001, 5.027], "HSE06": [5.157, 5.05, 5.076]}, "share_of_Hf_and_Zr_with_eight_bonds_of_those_that_vacancies_allow": {"r²SCAN+rVV10": 0.43, "r²SCAN": 0.43, "PBEsol": 0.38, "LDA": 0.48, "HSE06": 0.43}, "what_explains_them_in_r²SCAN+rVV10": {"volume_per_cation_site_A3": 32.88, "density_g_per_cm3": 7.964, "by_element": {"Ga": {"coordination": 4.3, "bond_A": 1.905, "bader_charge_e": 1.98, "mean_born_charge_e": 3.32, "shift_against_O_pm_per_MV_per_cm": 2.29}, "Hf": {"coordination": 6.5, "bond_A": 2.125, "bader_charge_e": 2.73, "mean_born_charge_e": 5.19, "shift_against_O_pm_per_MV_per_cm": 0.89}, "Zr": {"coordination": 6.8, "bond_A": 2.151, "bader_charge_e": 2.69, "mean_born_charge_e": 5.28, "shift_against_O_pm_per_MV_per_cm": 1.2}, "O": {"coordination": 3.2, "bond_A": 2.106, "bader_charge_e": -1.35, "mean_born_charge_e": -2.58}}, "largest_shear_stress_that_the_held_shape_leaves_GPa": 0.6, "anions'_mean_tetragonal_shift_along_a_b_c_A": [0.27, 0.05, 0.05], "vacancies'_and_guest_anions'_sites": [{"what": "anion vacancy", "bonded_sites": ["Ga", "Ga", "Hf", "Zr"], "nearest_dopant_A": 2.1, "nearest_vacancy_A": 3.2}, {"what": "anion vacancy", "bonded_sites": ["Ga", "Hf", "Hf", "Zr"], "nearest_dopant_A": 2.1, "nearest_vacancy_A": 3.2}], "effective_polar_frequency_per_cm": 254, "ions'_part_of_the_permittivity_33": {"linear": 26.9, "between fields of ±1 MV/cm": 29.3}}}, "monoclinic (P2₁/c)": {"mean_static_permittivity": {"r²SCAN+rVV10": 17.8, "r²SCAN": 18.3, "PBEsol": 18.8, "LDA": 17.8, "HSE06": 17.8}, "static_permittivity's_principal_values": {"r²SCAN+rVV10": [15.6, 18.1, 19.8], "r²SCAN": [16.0, 18.5, 20.3], "PBEsol": [16.4, 19.0, 20.8], "LDA": [15.6, 18.1, 19.8], "HSE06": [15.9, 17.8, 19.6]}, "mean_optical_permittivity": {"r²SCAN+rVV10": 4.6, "r²SCAN": 4.57, "PBEsol": 4.99, "LDA": 4.99, "HSE06": 4.28}, "Hill_bulk_and_shear_moduli_GPa": {"r²SCAN+rVV10": [203, 89]}, "gap_eV": {"r²SCAN+rVV10": 4.18, "r²SCAN": 4.22, "PBEsol": 3.72, "LDA": 3.71, "HSE06": 5.39}, "lattice_constants_A": {"r²SCAN+rVV10": [5.288, 5.098, 5.149], "r²SCAN": [5.307, 5.115, 5.156], "PBEsol": [5.284, 5.098, 5.148], "LDA": [5.235, 5.053, 5.111], "HSE06": [5.302, 5.118, 5.145]}, "what_explains_them_in_r²SCAN+rVV10": {"angles_deg": [90.0, 90.0, 99.1], "volume_per_cation_site_A3": 34.26, "density_g_per_cm3": 7.643, "by_element": {"Ga": {"coordination": 5.0, "bond_A": 1.957, "bader_charge_e": 2.01, "mean_born_charge_e": 3.49, "shift_against_O_pm_per_MV_per_cm": 0.61}, "Hf": {"coordination": 6.6, "bond_A": 2.119, "bader_charge_e": 2.72, "mean_born_charge_e": 5.11, "shift_against_O_pm_per_MV_per_cm": 0.5}, "Zr": {"coordination": 6.4, "bond_A": 2.124, "bader_charge_e": 2.67, "mean_born_charge_e": 5.16, "shift_against_O_pm_per_MV_per_cm": 0.54}, "O": {"coordination": 3.3, "bond_A": 2.102, "bader_charge_e": -1.35, "mean_born_charge_e": -2.54}}, "largest_shear_stress_that_the_held_shape_leaves_GPa": 1.8, "vacancies'_and_guest_anions'_sites": [{"what": "anion vacancy", "bonded_sites": ["Ga", "Hf", "Zr"], "nearest_dopant_A": 2.1, "nearest_vacancy_A": 5.6}, {"what": "anion vacancy", "bonded_sites": ["Ga", "Zr", "Zr"], "nearest_dopant_A": 2.0, "nearest_vacancy_A": 5.6}], "effective_polar_frequency_per_cm": 344, "ions'_part_of_the_permittivity_33": {"linear": 13.5, "between fields of ±1 MV/cm": 13.5}}}}, "changes": {"from": "Hf0.5Zr0.5O2, stress-free", "the polar phase's mean static permittivity": {"r²SCAN+rVV10": 1.1, "r²SCAN": 1.0, "PBEsol": 1.4, "LDA": 2.5, "HSE06": 1.4, "methods_agree_on_the_sign": "yes"}, "the polar phase's e33, in C/m²": {"r²SCAN+rVV10": 0.12, "r²SCAN": 0.04, "PBEsol": 0.04, "LDA": -0.01, "HSE06": 0.02, "methods_agree_on_the_sign": "too close to tell"}, "the polar phase's d33 with its plane clamped, in pm/V": {"r²SCAN+rVV10": 0.18, "r²SCAN": -0.12, "PBEsol": -0.04, "LDA": -0.08, "HSE06": -0.25, "methods_agree_on_the_sign": "no"}, "the tetragonal phase's mean static permittivity": {"r²SCAN+rVV10": -30.4, "r²SCAN": -49.4, "PBEsol": -33.0, "LDA": -18.5, "HSE06": -36.4, "methods_agree_on_the_sign": "yes"}, "the monoclinic phase's mean static permittivity": {"r²SCAN+rVV10": -0.7, "r²SCAN": -0.5, "PBEsol": -0.6, "LDA": -0.7, "HSE06": -0.3, "methods_agree_on_the_sign": "yes"}}, "r²SCAN+rVV10_structure_of_the_polar_phase": {"cell_A": [[10.503, 0.0, 0.0], [0.0, 10.03, 0.0], [0.0, 0.0, 10.121]], "fractional_positions": {"Ga": "0.9985 0.9969 0.9893; 0.7881 0.4984 0.7415; 0.4676 0.5030 0.4851; 0.4959 0.2898 0.2751", "Hf": "0.9824 0.9906 0.5043; 0.0232 0.7667 0.2501; 0.9908 0.4984 0.4986; 0.0095 0.2530 0.7562; 0.7377 0.7514 0.4969; 0.7413 0.2750 0.5293; 0.5093 0.7288 0.7263; 0.5207 0.7561 0.2442; 0.4749 0.4829 0.0124; 0.5090 0.2659 0.7500; 0.2824 0.9999 0.2437; 0.2377 0.7584 0.0028; 0.2363 0.7669 0.5022; 0.2293 0.2532 0.0047", "Zr": "0.0131 0.7601 0.7564; 0.9826 0.4907 0.0041; 0.0122 0.2510 0.2555; 0.7576 0.9856 0.7579; 0.7697 0.9747 0.2389; 0.7292 0.7309 0.9753; 0.7635 0.4875 0.2592; 0.7315 0.2680 0.0062; 0.4939 0.9796 0.9766; 0.4917 0.9960 0.5003; 0.2641 0.9936 0.7510; 0.2635 0.4937 0.7514; 0.2565 0.4941 0.2521; 0.2360 0.2591 0.5029", "O": "0.8560 0.8514 0.8716; 0.8840 0.8579 0.6251; 0.8738 0.8455 0.3746; 0.9105 0.8967 0.1211; 0.9277 0.5955 0.8292; 0.8225 0.5893 0.5701; 0.9370 0.5899 0.3193; 0.8142 0.5853 0.0790; 0.8550 0.3612 0.8744; 0.9005 0.3639 0.6271; 0.8594 0.3537 0.3820; 0.8841 0.3516 0.1289; 0.9169 0.0988 0.8534; 0.8242 0.1031 0.5987; 0.9145 0.0954 0.3379; 0.7135 0.1423 0.1615; 0.6027 0.8612 0.8545; 0.6369 0.8849 0.6149; 0.6231 0.9010 0.3646; 0.6484 0.8824 0.1031; 0.6769 0.6300 0.8098; 0.5711 0.6423 0.5562; 0.6859 0.6608 0.3181; 0.5654 0.6482 0.0723; 0.5901 0.3612 0.9059; 0.6635 0.3780 0.6731; 0.6078 0.3804 0.4022; 0.6199 0.3860 0.1472; 0.6596 0.1123 0.8893; 0.5823 0.1556 0.5846; 0.3599 0.8585 0.8738; 0.3868 0.8591 0.6219; 0.3720 0.8660 0.3709; 0.4005 0.8564 0.1182; 0.4289 0.5858 0.8338; 0.3275 0.6047 0.5816; 0.4323 0.5944 0.3159; 0.3104 0.5870 0.0750; 0.3519 0.3523 0.8777; 0.3968 0.3676 0.6252; 0.3576 0.3718 0.3831; 0.3788 0.3475 0.1359; 0.4310 0.0912 0.8135; 0.3244 0.0949 0.5712; 0.4563 0.1134 0.3211; 0.3374 0.0937 0.0657; 0.1101 0.8952 0.8869; 0.1344 0.8945 0.6304; 0.1174 0.9013 0.3817; 0.1610 0.8824 0.1401; 0.1800 0.6603 0.8269; 0.0738 0.6598 0.5778; 0.1813 0.6614 0.3320; 0.0648 0.6612 0.0749; 0.1063 0.3883 0.8764; 0.1410 0.3930 0.6251; 0.1104 0.3892 0.3757; 0.1304 0.3882 0.1260; 0.1758 0.1546 0.8280; 0.0706 0.1540 0.5795; 0.1874 0.1586 0.3205; 0.0657 0.1442 0.0797"}}, "notes_on_the_results": {"doubts": ["In r²SCAN and HSE06 the polar cell lies 25 to 27% of the way from the pure phase to the tetragonal phase, so its piezoelectric constants can be far from an undistorted one's.", "In every method the tetragonal cell has distorted with the cell's own period, and only 38 to 48% of the Hf and Zr that could have eight bonds keep them. That can halve its permittivity."]}, "run_times": ["one phase's search with PET-MAD, and its r²SCAN+rVV10 relaxations in our DFT code, 3 runs (94 atoms): 1,280 to 2,510 s each on 4 vCPUs (AMD EPYC).", "one phase's search with PET-MAD, and its r²SCAN+rVV10 relaxations in our DFT code, 3 runs (94 atoms): 2,542 to 5,238 s each on 8 vCPUs (AMD EPYC, Intel Xeon).", "r²SCAN+rVV10 relaxations and responses to fields and strains, for 3 phases, in our DFT code (94 atoms): 3,275 s on 16 vCPUs (AMD EPYC).", "the phases relaxed again in r²SCAN, in our DFT code, with steps from PET-MAD (94 atoms): 198 s on 8 vCPUs (AMD EPYC).", "r²SCAN relaxations and responses to fields and strains, for 3 phases, in our DFT code (94 atoms): 1,944 s on 16 vCPUs (AMD EPYC).", "the phases relaxed again in PBEsol, in our DFT code, with steps from PET-MAD (94 atoms): 134 s on 8 vCPUs (AMD EPYC).", "PBEsol relaxations and responses to fields and strains, for 3 phases, in our DFT code (94 atoms): 1,104 s on 16 vCPUs (AMD EPYC).", "the phases relaxed again in LDA, in our DFT code, with steps from PET-MAD (94 atoms): 192 s on 8 vCPUs (AMD EPYC).", "LDA relaxations and responses to fields and strains, for 3 phases, in our DFT code (94 atoms): 1,155 s on 16 vCPUs (AMD EPYC).", "HSE06 relaxations and responses to fields and strains, for 3 phases, in our DFT code (94 atoms): 429 s on one H200."]}